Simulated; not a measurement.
{"film": "amorphous In–Zn oxide (In:Zn = 1:3)", "defect": "one added H", "method": "Plane-wave PAW DFT in VASP 6.6.1, with the potentials In_d, Ga_d_GW, Zn, O and H, at 450 eV, in a periodic amorphous cell of about 72 metal atoms, made self-consistent at the one k-point (¼, ¼, ¼). Each run begins with a rough one in PBEsol, which in a charged cell gives a BRMIX warning, as it starts from neutral atoms. Every run is a single point at a structure that r²SCAN relaxed in our DFT code, in a cell that a learned potential had quenched. A defect's structure is a minimum from a search about one site. It needn't be the lowest there, nor its charge the stable one. The cell has one defect for about 100 O, and a uniform background cancels any charge. Its O are matched to the perfect film's by the least movement, which also names any vacant site, and a distance from the defect is from the nearest of that site and its H. r²SCAN and LAK are meta-GGAs, and HSE06 is a screened hybrid. A quadrupole coupling, as NMR sees it, is C_Q = eQV_zz/h, where V_zz is the largest principal value in size of the electric field gradient at the nucleus, with the atoms at rest and no spin. η is that tensor's asymmetry, from 0 to 1, and near 1 the sign of C_Q means little. Q is 2.85783 for ²H, −25.58 for ¹⁷O, 772 for ¹¹⁵In, 107 for ⁷¹Ga and 122 for ⁶⁷Zn, in mb (Pyykkö, Mol. Phys. 116, 1328, 2018), the last good to 8%. The cores are frozen, so their polarisation is left out. The atoms described are any H, any hydroxyl's O, the nearest metal to any H on metal and, where electrons are trapped, the nearby metal or pair of metals whose spheres gain most s electrons in r²SCAN. Beside an H, those must also match the metals that hold the electrons in our DFT code. If that leaves no O or no metal, the most changed one is added, which is that within 4 Å whose 1s level the defect moves most, up or down. In, Ga and Zn count as bonded to O within 2.65, 2.35 and 2.5 Å, and to H within 2.45, 2.2 and 2.25, and H to O within 1.3.", "film's_making": "The film is modelled by 7 cubic, periodic and stoichiometric cells of 153 atoms, with no surface and no hydrogen of their own. A learned potential cooled each from a melt, at 30 K/ps from 1,900 to 700 K, at no pressure. Most compositions were cooled more slowly, but those like this one then tend to crystallise. 3 more of this film's cells were dropped for beginning to crystallise. r²SCAN relaxed the cells to zero pressure, though a cube keeps a shear stress of about 1 GPa, and aged them: it put a vacancy (neutral, and +2) or a proton at each O, or a hydride beside each metal atom, relaxed, undid that and relaxed again, and kept any form that was over 0.04 eV lower with no O–O or metal–metal bond. A wider search can still find lower ones. A sputtered or ALD film isn't made so, and its structure may differ.", "known_errors": "Against PySCF's r²SCAN with all electrons in 11 small molecules, the gradients at In, Ga and Zn were on average 10 to 12% too small with the usual potentials, and 2 to 4% with semicore ones, which free the next s and p shells. With either they were about 4% too small at O, and 3% too large at H. In four cells of amorphous InGaZnO₄, semicore potentials raised In's by 10%, Ga's by 9% and Zn's by 4%. No value here is corrected for that. In five defects' cells with the usual potentials, a cutoff of 600 eV or four k-points moved an element's in r²SCAN by under 1% on average. No larger cell was tried, and no second code has repeated a film.", "lab_check": "Against seven measured couplings of Zn, Ga and O in crystalline oxides and hydroxides, r²SCAN's median miss was 20%, which misses our bar of 15%, LAK's 20% and HSE06's 18%. r²SCAN's were 20 to 26% too small at three Ga, 43% at the one Zn, and up to 17% too large at three O. With semicore potentials, which we tried afterwards, its median miss was 18%. We found none at In or H, or in a film.", "series": "Quadrupole couplings: added H atoms in amorphous In–Zn oxide (In:Zn = 1:3)", "cell": {"name": "cell 3, site 77", "atoms_with_no_defect": "In18 Zn54 O81", "side_Å": 12.39, "film's_density_g/cm³": 6.03}, "charge": "−1", "hydrogen_is": "a hydroxyl", "atoms_within_4_Å_of_the_defect_or_described_below,_by_their_numbers_in_this_cell,_xyz_in_Å": "H 153: 0.00 0.00 0.00; O 90: 0.45 0.02 -0.87; O 142: -0.13 -0.09 1.91; Zn 39: 1.49 0.98 1.58; O 101: -2.44 -0.13 -0.44; Zn 46: 1.69 -1.54 -1.09; Zn 64: 1.11 2.07 -1.12; Zn 20: -1.46 -1.91 -1.05; Zn 36: 0.18 -2.14 1.63; O 124: 0.24 -2.67 -0.34; O 136: -0.75 2.57 -0.46; In 16: -2.36 -0.22 1.65; In 7: -0.71 0.57 -2.81; O 73: 2.59 1.56 0.03; O 77: 2.28 -1.55 1.79; Zn 29: -2.61 1.78 -0.94; Zn 70: -1.08 2.72 1.54; O 89: -1.37 -1.44 -2.93; O 114: 0.70 2.81 2.27; O 78: -1.81 -2.09 2.43; O 94: -2.20 1.61 2.72; Zn 35: -0.70 0.69 3.73; O 131: 1.72 -1.72 -3.06; O 139: 3.61 -1.51 -0.74; In 15: 1.91 0.52 -3.76", "about_this_form": ["In r²SCAN this form's highest filled level lies over the conduction edge or within 0.3 eV of it, so in a larger cell the band may take its electrons.", "Its H is bonded as at charge +1, and metals nearby trap the two further electrons. Except in Ga-rich films with no In, such forms nearly always lie over their site's form at +1 in HSE06, even with the Fermi level at the conduction edge."], "nuclei": [{"nucleus": "²H of atom 153", "is": "a hydroxyl's H", "neighbours_(and_how_many_O_each_metal_has)": "nearest O at 0.977 and 1.91 Å; its O has Zn at 2.00 Å (4 O), Zn at 2.17 Å (4 O), In at 2.33 Å (4 O)", "C_Q_MHz": {"r²SCAN": 0.258, "LAK": 0.257, "HSE06": 0.26}, "η": {"r²SCAN": 0.02, "LAK": 0.02, "HSE06": 0.02}}, {"nucleus": "¹⁷O of atom 90", "is": "a hydroxyl's O", "neighbours_(and_how_many_O_each_metal_has)": "Zn at 2.00 Å (4 O), Zn at 2.17 Å (4 O), In at 2.33 Å (4 O); H at 0.977 Å", "from_the_defect_Å": 0.98, "in_the_perfect_film": "Zn at 1.99 Å (4 O), In at 2.09 Å (5 O), Zn at 2.10 Å (4 O), In at 2.18 Å (6 O)", "moved_from_there_Å": 1.12, "in_the_perfect_film_in_r²SCAN": {"C_Q_MHz": 1.55, "η": 0.71}, "C_Q_MHz": {"r²SCAN": -5.69, "LAK": -6.06, "HSE06": -5.71}, "η": {"r²SCAN": 0.41, "LAK": 0.36, "HSE06": 0.39}}, {"nucleus": "¹¹⁵In of atom 7", "is": "a metal with a share of the trapped electrons", "neighbours": "O at 2.08, 2.12, 2.22 and 2.33 Å; nearest metal In at 2.79 Å", "from_the_defect_Å": 2.96, "in_the_perfect_film": "O at 2.06, 2.08, 2.09, 2.23 and 2.29 Å; nearest metal Zn at 2.82 Å", "moved_from_there_Å": 0.63, "s_electrons_gained_in_r²SCAN": 0.1, "in_the_perfect_film_in_r²SCAN": {"C_Q_MHz": -196, "η": 0.86}, "C_Q_MHz": {"r²SCAN": 183, "LAK": 194, "HSE06": 196}, "η": {"r²SCAN": 0.58, "LAK": 0.72, "HSE06": 0.69}}, {"nucleus": "¹¹⁵In of atom 15", "is": "a metal with a share of the trapped electrons", "neighbours": "O at 2.11, 2.12, 2.16, 2.36 and 2.44 Å; nearest metal In at 2.79 Å", "from_the_defect_Å": 4.25, "in_the_perfect_film": "O at 2.12, 2.14, 2.16, 2.18, 2.26 and 2.30 Å; nearest metal Zn at 3.07 Å", "moved_from_there_Å": 0.15, "s_electrons_gained_in_r²SCAN": 0.1, "in_the_perfect_film_in_r²SCAN": {"C_Q_MHz": -73, "η": 0.34}, "C_Q_MHz": {"r²SCAN": -147, "LAK": -165, "HSE06": -164}, "η": {"r²SCAN": 0.14, "LAK": 0.11, "HSE06": 0.12}}], "other_atoms_within_4_Å": {"columns": "the atom (and its neighbours), its distance from the defect in Å, C_Q in MHz in the perfect film in r²SCAN, the same here in r²SCAN, LAK and HSE06, and η here in r²SCAN", "rows": ["O 142 (InZn3) 1.91 2.04 1.98 1.86 2.08 0.71", "Zn 39 (4 O) 2.38 -25.1 -21.1 -21.6 -21.9 0.72", "O 101 (InZn3, was In2Zn2) 2.48 -2.34 1.90 1.81 1.95 0.53", "Zn 46 (4 O) 2.53 16.3 -16.3 -16.6 -16.8 0.85", "Zn 64 (4 O) 2.60 16.0 22.6 22.2 22.0 0.44", "Zn 20 (4 O, was 3 O) 2.63 51.0 26.2 26.7 26.5 0.49", "Zn 36 (5 O) 2.70 15.1 13.9 14.3 13.9 0.81", "O 124 (InZn3) 2.70 1.31 -1.62 -1.56 -1.70 0.41", "O 136 (InZn3) 2.72 -2.52 -2.54 -2.49 -2.53 0.21", "In 16 (5 O) 2.89 -107 88 86 93 0.94", "O 73 (InZn3) 3.03 -2.21 -1.75 -1.61 -1.91 0.91", "O 77 (In2Zn2) 3.29 -2.46 -2.50 -2.45 -2.58 0.35", "Zn 29 (4 O, was 5 O) 3.30 -15.4 10.7 10.9 -11.0 0.98", "Zn 70 (4 O) 3.30 21.3 21.1 21.5 21.3 0.29", "O 89 (InZn2, was InZn3) 3.54 2.12 2.25 2.16 2.36 0.64", "O 114 (Zn4) 3.68 3.26 3.39 3.12 3.56 0.23", "O 78 (In2Zn2) 3.69 1.97 1.61 1.50 -1.75 0.98", "O 94 (InZn3) 3.85 -2.20 -2.11 -2.01 -2.25 0.75", "Zn 35 (4 O) 3.86 25.1 26.3 26.9 26.7 0.60", "O 131 (In2Zn2) 3.91 -2.76 -1.87 -1.86 -1.99 0.83", "O 139 (In2Zn2) 3.98 3.19 3.35 3.17 3.51 0.23"]}, "run_times": ["r²SCAN ground state, with core levels and field gradients, in VASP, 2 runs (153 to 154 atoms): 362 to 431 s each on 16 vCPUs (AMD EPYC).", "LAK ground state, with core levels and field gradients, in VASP (154 atoms): 494 s on 16 vCPUs (AMD EPYC).", "HSE06 ground state, with core levels and field gradients, in VASP (154 atoms): 1,896 s on 16 vCPUs (Intel Xeon)."]}